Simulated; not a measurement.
{"title": "Selective deposition: Hf(NMe₂)₄ [tetrakis(dimethylamido)hafnium] on a layer of the inhibitor triazole [1,2,4-triazole] on bare W(110)", "layer": {"each_molecule_binds_by": "triazole → C₂H₃N₃*", "molecules_in_the_full_cell": 4, "molecules_per_nm2": 2.7, "note": "The layer is taken as given here, whether or not it would form and last at a process's temperature."}, "notation": "A star marks what is bound to the surface, and an inhibitor's group is written as its formula in square brackets.", "series": [{"series": "Selective deposition: Hf(NMe₂)₄ [tetrakis(dimethylamido)hafnium] on a layer of triazole [1,2,4-triazole] on each surface", "what_changes": "the surface"}, {"series": "Selective deposition: each precursor on a layer of triazole [1,2,4-triazole] on bare W(110)", "what_changes": "the precursor"}, {"series": "Selective deposition: Hf(NMe₂)₄ [tetrakis(dimethylamido)hafnium] on a layer of each inhibitor on bare W(110)", "what_changes": "the inhibitor"}], "method": {"slab": "The slab was cut from the bulk crystal, with 4 atomic layers. The lowest 2 are held at the bulk's places. Its pattern was then repeated in a wider cell. Learned potentials proposed the layer's packing. For this record DFT relaxed all but the 42 held atoms of the slab's 116 (W₈₄C₈H₁₂N₁₂), in a periodic cell of 12.94 by 12.94 Å at 118° (1.48 nm²) that is 27.5 Å high. Those atoms and that height are the full layer's.", "dft": "Plane-wave PAW DFT, with a cutoff of 510 eV (around which the plane waves fade out), a 2×2 mesh of k-points shifted from Γ by 0.5 and 0.5 of a step, Gaussian smearing of 0.2 eV and a dipole correction. Each gas is one molecule in a box, at the same cutoff. Structures were converged on r²SCAN+rVV10's own forces, to 0.05 eV/Å, or at worst 0.1, unless a doubt says otherwise, by our optimiser, in which a learned potential only chooses the next point. Each energy is then a single point with a search for lower electronic states, magnetic ones included. The values in optB88-vdW and rev-vdW-DF2 are such single points on r²SCAN+rVV10's structures, and not those methods' own minima or saddles.", "search": "The structures were proposed by the potential PET-MAD (PET-MAD-S 1.6, learned from r²SCAN without spin), with D3(BJ) added. For binding, the whole precursor was dropped on the layer from up to 32 starts, and the lowest were briefly annealed with the layer. A reaction's own start counts as bound too, unless the potential's way in to it has a hump that would hinder it. A lower start behind such a hump is noted, or listed as a reaction if it binds by over 1.8 eV. Each search's energies count from the lowest, in DFT, of a few forms of the layer alone, among them any lower one that it had itself made. These reactions were searched, unless a note says otherwise: the sort that is fastest on the clean face and up to two others, at the roomiest places that the layer leaves, and the likeliest of a few sorts of attack on the inhibitor. For each, the precursor was lowered into the layer from up to 32 starts, held with its bonds half made, and annealed. The lowest structures were climbed to saddles, or scanned along those bonds. Where the top was low, the precursor was also drawn back out by stages, to look for a higher point on its way in. DFT then converged the best path's top and its products, but didn't follow the path between them. A saddle has a negative curvature in DFT along the reacting bonds, and may have soft unstable motions besides. Where none was reached, the top is a structure that springs held, without the springs' energy, which can lie above or below the true saddle. Where the way in has a top too, the values are for the one whose free energy at 500 K is estimated to be higher, and each rate takes whichever is higher by its own method and temperature. A second learned potential also annealed some of the best structures, and its structure is used where DFT found that clearly lower. A lower pose or path, or another reaction altogether, may exist.", "states": "All of these are r²SCAN+rVV10's, unless a key names another method. An atom's number is its place in the cell, and a bonded neighbour is any atom within about 1.3 times the sum of the covalent radii, which at a saddle can be a mere contact. Energies count from the surface before the step, with any arriving gas far away. The dipole is the whole cell's, and is positive where its positive end is on top. The room above a site is the mean distance to the inhibitors' nearest heavy atom from points 1.5, 3 and 4.5 Å above it, each counted up to 6 Å. Positions are those of the precursor and the atoms that hold it, with the vacuum along +z.", "rates": "Rates are by transition-state theory, from each named method's energies on r²SCAN+rVV10's structures, with a value for each temperature. The spread is the range of the methods' logarithms. rev-vdW-DF2 and optB88-vdW are close kin, so their agreement shows little. Gases are ideal, with their translation, rigid rotation, symmetry number and spin. Estimated vibrations come from a rule of ours, which turns a gas's rigid motions into soft vibrations and is fitted to calculated ones, so their prefactors are only typical ones. On 919 calculated states, most of them outside that fit, it misses the free energy's thermal part by 12% on average (about 13-fold in a rate at 280 °C), and by far more with bulky ligands, so it's shifted to match a like calculated state where there is one. For a bulky precursor that is bonded or reacting on an insulator's layer, that shift instead comes from fits of ours to how tightly its structure is held, made on about 4,000 calculated states. With each face left out in turn, they miss those states' thermal part by 5% on average (about threefold in a rate at 250 °C). They're less sure in the most crowded states, and at a top that is no saddle. On a conductor's layer the same fits are used, and are less sure, since they were made on insulators. They're corrected there by half of their mean miss on the clean face, for that precursor or else for others. Every site is taken to cover 0.2 nm², to match the calculated one, to ignore its neighbours and to trap each molecule that strikes it while it's empty. Desorption follows from that by detailed balance. “At once” marks a constant over kT/h, about 10¹³ s⁻¹, where this theory fails and no spread is given. A reaction's rate is how fast an unreacted site is converted for good, if that were its only reaction. A product can fall back until its by-product leaves, or until a further step uses it up, which is assumed to take a second. Only the time that a site spends unreacted is counted, so a rate can exceed that step's. An H atom that splits off an arriving molecule on a metal is assumed not to return. The rate includes the wait for a molecule, so it can't exceed the collisions, and methods that all reach that limit may still differ on the barrier. Tunnelling, other conformers and a weakly bound molecule's free gliding are left out, so the spread isn't the whole error. These are single steps on an ideal face, and not rates of growth."}, "known_errors": ["This method's transition states missed our check against measurements: r²SCAN+rVV10 put 18 of 19, mostly of small molecules on silicon and metals, lower against the gas than experiments do, and was off by 0.38 eV on average (76% of their mean size, or 3.7 decades in a rate at 250 °C), and rev-vdW-DF2 by 0.30 eV (59%). A second check judged r²SCAN+rVV10's mean errors by pass marks that we fixed beforehand. Its measurements are mostly of small molecules, and its desorptions mostly of weakly bound ones, near 200 K. The 55 free-energy barriers to desorption from metals were 22% off, mostly too high, which passes, but is no better than guessing one value for all (rev-vdW-DF2 was 30% off, mostly too low, and misses). Without Au and Ag r²SCAN+rVV10's error is 32%, which would miss. The 31 on bare oxides and graphite were 18% off, which passes (rev-vdW-DF2 was 29% off, and misses). The 20 prefactors of desorption were 1.5 decades off, mostly too high, which only just passes, but is no better than guessing one value for all. The 16 free-energy barriers to a first reaction on metals were 26% off, mostly too low, which misses (rev-vdW-DF2 was 26% off, mostly too low, and misses). The 14 free-energy barriers to a layer's decomposition on metals were 51% off, mostly too high, which misses, and is no better than guessing one value for all (rev-vdW-DF2 was 50% off, and misses). The worst was four times too high, in a perfect layer that left its fragments no free site, and 3 more layers gave no value. The 10 chances that a precursor reacts at a collision were 4.2 decades off, too high in 8, which misses, and is no better than guessing one value for all (rev-vdW-DF2 was 4.0 decades off, too high in 8, and misses). About half of those references are our estimates from the dose that saturates a face, whereas the calculation is for its best site. The 12 chances that H₂ or CH₄ reacts at a collision with a metal were 1.6 decades off, too high in 12, which passes (rev-vdW-DF2 was 1.0 decades off, too high in 10, and passes). The 43 full layers' densities were 27% off, which misses. On metals the outcome was right for 42 of 43 molecules that react on heating, and 18 of 27 that leave whole, which misses. Another 5 of its slowest cases hadn't ended. No rate was checked for a precursor of Mo, Ru or Hf, on a native oxide, or for any precursor on a layer.", "The layer is one packing in a small periodic cell, on an ideal slab, and a missing molecule repeats in every cell. A real layer has a range of gaps, and boundaries and dirt, and can spread aside to make room. A co-reactant can also change it, as by hydrolysing a silane's remaining ligands. So these numbers don't say whether a real film grows. No barrier in a layer has been checked against a measurement.", "Forty cases on layers were searched again, from another seed and with twice the effort. In r²SCAN+rVV10, 76 bound states moved by 0.06 eV on average (5% of the binding), and three were lower by 0.2 to 0.9 eV. 126 reactions' tops moved by 0.15 eV (13% of their mean distance from the gas's level): 12 were lower by 0.2 to 1.3 eV, and 14 higher by 0.2 to 1.0. So the fastest rate at 250 °C moved over a hundredfold on 17 of 75 faces. Both searches share their potentials and their rules for sites, and can miss the same path.", "Outside the rates, energies are electronic ones, extrapolated to no smearing, with no zero-point, thermal or entropy terms and no spin–orbit coupling. They hold for this slab and coverage, and the slab's size wasn't varied for this case.", "These are calculated steps on ideal slabs, and no forecast of whether or where a film grows, even where the methods agree. A rule that we built on such steps called 22 of 50 published cases of selective deposition rightly (44%), where always saying “no selectivity” gets 25."], "on_the_full_layer": {"the_layer_alone": {"room_above_the_roomiest_site_Å": 3.4, "work_function_eV": 3.46, "dipole_e_Å": 1.3}, "binding": {"value": {"quantity": "adsorption energy of the whole precursor, which is negative where it binds", "eV": {"r²SCAN+rVV10": -1.3, "optB88-vdW": -1.51, "rev-vdW-DF2": -1.15}, "agreement": "The slab's 3 methods with dispersion agree on the sign, and span 0.36 eV, or 28% of r²SCAN+rVV10's value."}, "held_by": "bonding of its Hf to an inhibitor's N", "shortest_distances_Å": {"its Hf to an inhibitor's N": 2.23}, "height_of_its_Hf_above_the_undisturbed_layer's_highest_heavy_atom_Å": 2.6, "bader_charge_of_the_bound_molecule_e": 0.06}, "reactions": [{"sort": "scission of one of its C–H bonds", "equation": "Hf(NMe₂)₄ → C₈H₂₃HfN₄* + H*, by C–H scission", "outcome": "DFT converged a saddle, which in the learned potential leads from the whole precursor to the products. On the way in between the inhibitors, the potential found no hump that lay above both its own top of the reaction and a level 1.1 eV under the gas.", "values": [{"quantity": "energy of the saddle, from the layer and the gas apart", "eV": {"r²SCAN+rVV10": -1.02, "optB88-vdW": -1.21, "rev-vdW-DF2": -0.87}, "agreement": "The slab's 3 methods with dispersion agree on the sign, and span 0.34 eV, or 33% of r²SCAN+rVV10's value."}, {"quantity": "barrier, from the bound precursor to the saddle", "eV": {"r²SCAN+rVV10": 0.28, "optB88-vdW": 0.31, "rev-vdW-DF2": 0.29}, "agreement": "The slab's 3 methods with dispersion span 0.03 eV, or 11% of r²SCAN+rVV10's value."}, {"quantity": "that top less the same reaction's on the clean face, each from its own reactants apart, in its own cell and at its own best site, which needn't be the same one", "eV": {"r²SCAN+rVV10": 2.59, "optB88-vdW": 1.72, "rev-vdW-DF2": 2.17}, "agreement": "The slab's 3 methods with dispersion agree on the sign, and span 0.87 eV, or 34% of r²SCAN+rVV10's value."}, {"quantity": "reaction energy with all the products on the surface, from the layer and the gas apart", "eV": {"r²SCAN+rVV10": -1.61, "optB88-vdW": -1.73, "rev-vdW-DF2": -1.38}, "agreement": "The slab's 3 methods with dispersion agree on the sign, and span 0.35 eV, or 22% of r²SCAN+rVV10's value."}], "states": [{"state": "the reaction's top", "energy_eV": -1.02, "lengths_Å": {"C118–H121": 1.66, "H121–W84": 2.96, "C118–W64": 3.12}, "height_of_its_Hf_above_the_undisturbed_layer's_highest_heavy_atom_Å": 2.7, "bonded_neighbours_Å": {"W64": "H121 1.88, 10 W at 2.67 to 3.20", "W84": "N113 2.09, 10 W at 2.68 to 3.24", "C118": "H122 1.09, H123 1.09, N119 1.32", "H121": "W64 1.88"}, "bader_charges_e": {"W64": 0.17, "W84": 0.37, "C118": 0.58, "H121": -0.28}, "work_function_eV": 3.45, "dipole_e_Å": 1.3}, {"state": "the products on the surface", "energy_eV": -1.61, "lengths_Å": {"C118–H121": 2.97, "H121–W84": 3.59, "C118–W64": 3.39}, "height_of_its_Hf_above_the_undisturbed_layer's_highest_heavy_atom_Å": 2.7, "bonded_neighbours_Å": {"W64": "H121 1.97, 10 W at 2.66 to 3.16", "W84": "N113 2.08, 10 W at 2.67 to 3.25", "C118": "H122 1.09, H123 1.09, N119 1.28", "H121": "W81 1.90, W64 1.97, W82 1.99"}, "bader_charges_e": {"W64": 0.12, "W84": 0.35, "C118": 0.65, "H121": -0.46}, "work_function_eV": 3.26, "dipole_e_Å": 1.46}], "positions_Å": {"the reaction's top": "W64 2.24 3.78 12.66; W84 2.47 1.09 12.67; N102 -0.97 4.27 15.57; Hf117 -0.20 4.53 17.66; C118 2.25 3.70 15.78; N119 1.42 3.27 16.72; C120 1.47 1.82 16.91; H121 1.51 3.34 14.34; H122 2.37 4.77 15.65; H123 3.11 3.08 15.52; H124 1.38 1.31 15.94; H125 0.67 1.50 17.58; H126 2.43 1.52 17.36; C127 0.13 7.60 17.76; N128 0.78 6.31 17.83; C129 2.17 6.44 18.24; H130 0.61 8.25 17.00; H131 -0.92 7.49 17.49; H132 0.18 8.13 18.72; H133 2.73 7.06 17.52; H134 2.66 5.46 18.27; H135 2.26 6.90 19.23; C136 -2.36 5.70 19.25; N137 -2.20 4.94 18.02; C138 -3.47 4.49 17.53; H139 -1.39 6.00 19.66; H140 -2.88 5.11 20.02; H141 -2.95 6.61 19.08; H142 -3.37 3.88 16.63; H143 -4.00 3.87 18.28; H144 -4.16 5.32 17.30; C145 1.30 3.09 19.94; N146 0.01 3.35 19.33; C147 -1.03 2.63 20.03; H148 2.10 3.61 19.41; H149 1.32 3.42 20.99; H150 1.54 2.02 19.94; H151 -2.01 2.83 19.59; H152 -0.87 1.54 20.01; H153 -1.08 2.91 21.10"}}], "not_searched": ["No further reaction was searched, since in the learned potential the precursor reacts freely with the face itself."], "rates": {"celsius": [150, 250, 350], "gas_pressure_Pa": 10, "log10_collisions_with_a_site_per_second": [4.1, 4.1, 4.0], "the_whole_molecule": {"vibrations": "estimated", "entropy_of_adsorption_J_per_mol_K_at_250_C_and_1_bar": -253, "desorption": {"log10_prefactor_per_second_at_250_C": 21.1, "arrhenius_activation_energy_eV_at_250_C": {"r²SCAN+rVV10": 1.31, "rev-vdW-DF2": 1.17, "optB88-vdW": 1.53}, "log10_rate_constant_per_second": {"r²SCAN+rVV10": [5.4, 8.4, 10.4], "rev-vdW-DF2": [7.1, 9.8, 11.6], "optB88-vdW": [2.9, 6.4, 8.7], "spread": [4.2, 3.4, 2.9]}}, "log10_share_of_sites_taken_if_it_did_not_react": {"r²SCAN+rVV10": [-1.3, -4.3, -6.4], "rev-vdW-DF2": [-3.0, -5.7, -7.6], "optB88-vdW": [0.0, -2.3, -4.7], "spread": [3.0, 3.4, 2.9]}}, "reactions": [{"equation": "Hf(NMe₂)₄ → C₈H₂₃HfN₄* + H*, by C–H scission", "note": "By r²SCAN+rVV10 at 150 °C its H could return within a second, so its rate holds only if that H is carried off.", "vibrations": "estimated", "over_its_transition_state_from_the_bound_molecule": {"log10_prefactor_per_second_at_250_C": 13.1, "arrhenius_activation_energy_eV_at_250_C": {"r²SCAN+rVV10": 0.23, "rev-vdW-DF2": 0.24, "optB88-vdW": 0.26}, "log10_rate_constant_per_second": {"r²SCAN+rVV10": [10.3, 10.8, 11.2], "rev-vdW-DF2": [10.2, 10.7, 11.1], "optB88-vdW": [9.9, 10.5, 10.9], "spread": [0.4, 0.3, 0.3]}}, "log10_reverse_rate_constant_per_second": {"r²SCAN+rVV10": [5.5, 6.9, 7.8], "rev-vdW-DF2": [6.2, 7.5, 8.4], "optB88-vdW": [6.2, 7.5, 8.3], "spread": [0.7, 0.6, 0.6]}, "log10_chance_that_a_colliding_molecule_reacts_before_it_leaves": {"r²SCAN+rVV10": [0.0, 0.0, -0.1], "rev-vdW-DF2": [0.0, -0.1, -0.6], "optB88-vdW": [0.0, 0.0, 0.0], "spread": [0.0, 0.1, 0.6]}, "log10_rate_per_site_per_second": {"r²SCAN+rVV10": [4.1, 4.1, 4.0], "rev-vdW-DF2": [4.1, 4.0, 3.4], "optB88-vdW": [4.1, 4.1, 4.0], "spread": [0.0, 0.1, 0.6]}}]}}, "on_the_layer_with_one_molecule_missing": {"the_layer_alone": {"room_above_the_roomiest_site_Å": 3.5, "work_function_eV": 3.66, "dipole_e_Å": 1.12}, "binding": {"value": {"quantity": "adsorption energy of the whole precursor, which is negative where it binds", "eV": {"r²SCAN+rVV10": -2.05, "optB88-vdW": -1.81, "rev-vdW-DF2": -1.65}, "agreement": "The slab's 3 methods with dispersion agree on the sign, and span 0.40 eV, or 20% of r²SCAN+rVV10's value."}, "held_by": "bonding of its N to the face's W and bonding of its Hf to an inhibitor's N", "shortest_distances_Å": {"its Hf to an inhibitor's N": 2.45, "its N to the face's W": 2.26}, "height_of_its_Hf_above_the_undisturbed_layer's_highest_heavy_atom_Å": 1.4, "bader_charge_of_the_bound_molecule_e": -0.03}, "reactions": [{"sort": "scission of one of its C–H bonds", "equation": "Hf(NMe₂)₄ → C₈H₂₃HfN₄* + H*, by C–H scission", "outcome": "DFT converged a saddle, which in the learned potential leads from the whole precursor to the products. On the way in between the inhibitors, the potential found no hump that lay above both its own top of the reaction and a level 1.1 eV under the gas.", "values": [{"quantity": "energy of the saddle, from the layer and the gas apart", "eV": {"r²SCAN+rVV10": -1.27, "optB88-vdW": -0.87, "rev-vdW-DF2": -0.81}, "agreement": "The slab's 3 methods with dispersion agree on the sign, and span 0.46 eV, or 36% of r²SCAN+rVV10's value."}, {"quantity": "barrier, from the bound precursor to the saddle", "eV": {"r²SCAN+rVV10": 0.79, "optB88-vdW": 0.94, "rev-vdW-DF2": 0.83}, "agreement": "The slab's 3 methods with dispersion span 0.15 eV, or 19% of r²SCAN+rVV10's value."}, {"quantity": "that top less the same reaction's on the clean face, each from its own reactants apart, in its own cell and at its own best site, which needn't be the same one", "eV": {"r²SCAN+rVV10": 2.35, "optB88-vdW": 2.05, "rev-vdW-DF2": 2.23}, "agreement": "The slab's 3 methods with dispersion agree on the sign, and span 0.30 eV, or 13% of r²SCAN+rVV10's value."}, {"quantity": "reaction energy with all the products on the surface, from the layer and the gas apart", "eV": {"r²SCAN+rVV10": -2.76, "optB88-vdW": -2.15, "rev-vdW-DF2": -2.16}, "agreement": "The slab's 3 methods with dispersion agree on the sign, and span 0.61 eV, or 22% of r²SCAN+rVV10's value."}], "states": [{"state": "the reaction's top", "energy_eV": -1.27, "lengths_Å": {"C139–H145": 1.55, "H145–W65": 1.78, "C139–W65": 2.42}, "height_of_its_Hf_above_the_undisturbed_layer's_highest_heavy_atom_Å": 0.6, "bonded_neighbours_Å": {"W65": "H145 1.78, C139 2.42, 10 W at 2.61 to 3.18", "C139": "H143 1.08, H144 1.10, N138 1.45, W65 2.42", "H145": "W65 1.78"}, "bader_charges_e": {"W65": 0.24, "C139": 0.14, "H145": -0.14}, "work_function_eV": 3.19, "dipole_e_Å": 1.51}, {"state": "the products on the surface", "energy_eV": -2.76, "lengths_Å": {"C139–H145": 2.71, "H145–W65": 2.0, "C139–W65": 2.28}, "height_of_its_Hf_above_the_undisturbed_layer's_highest_heavy_atom_Å": 0.6, "bonded_neighbours_Å": {"W65": "H145 2.00, H144 2.15, C139 2.28, 10 W at 2.58 to 3.15", "C139": "H143 1.12, H144 1.13, N138 1.46, W65 2.28, W71 2.36, W70 2.43", "H145": "W64 1.91, W69 1.98, W65 2.00"}, "bader_charges_e": {"W65": 0.32, "C139": -0.19, "H145": -0.48}, "work_function_eV": 3.2, "dipole_e_Å": 1.5}], "positions_Å": {"the reaction's top": "W65 2.13 6.52 12.64; W71 1.97 9.26 12.72; W76 4.21 12.99 12.97; Hf109 3.23 10.29 15.45; C110 3.18 13.58 15.97; N111 3.81 12.46 15.26; C112 5.09 12.22 15.95; H113 3.06 13.32 17.03; H114 3.81 14.47 15.92; H115 2.22 13.83 15.53; H116 5.49 11.23 15.71; H117 4.97 12.31 17.03; H118 5.87 12.92 15.62; C119 5.18 7.87 16.30; N120 4.52 9.13 16.55; C121 4.96 9.63 17.84; H122 5.24 7.63 15.23; H123 6.23 7.91 16.65; H124 4.69 7.03 16.83; H125 4.39 10.51 18.15; H126 6.03 9.90 17.82; H127 4.83 8.87 18.63; C128 1.84 9.66 18.11; N129 1.97 10.69 17.08; C130 1.03 11.74 17.42; H131 2.42 8.77 17.86; H132 0.79 9.36 18.24; H133 2.18 10.03 19.09; H134 -0.01 11.35 17.44; H135 1.22 12.14 18.43; H136 1.07 12.57 16.72; C137 0.41 8.62 15.45; N138 1.75 8.65 14.87; C139 2.26 7.30 14.93; H140 0.43 8.15 16.44; H141 -0.05 9.60 15.55; H142 -0.25 7.99 14.83; H143 3.34 7.25 14.95; H144 1.89 6.76 15.81; H145 1.29 6.34 14.19"}}], "not_searched": ["No further reaction was searched, since in the learned potential the precursor reacts freely with the face itself."], "rates": {"celsius": [150, 250, 350], "gas_pressure_Pa": 10, "log10_collisions_with_a_site_per_second": [4.1, 4.1, 4.0], "the_whole_molecule": {"vibrations": "estimated", "entropy_of_adsorption_J_per_mol_K_at_250_C_and_1_bar": -300, "desorption": {"log10_prefactor_per_second_at_250_C": 23.5, "arrhenius_activation_energy_eV_at_250_C": {"r²SCAN+rVV10": 2.04, "rev-vdW-DF2": 1.63, "optB88-vdW": 1.79}, "log10_rate_constant_per_second": {"r²SCAN+rVV10": [-0.7, 3.9, 7.0], "rev-vdW-DF2": [4.1, 7.8, 10.3], "optB88-vdW": [2.1, 6.3, 9.0], "spread": [4.8, 3.9, 3.3]}}, "log10_share_of_sites_taken_if_it_did_not_react": {"r²SCAN+rVV10": [0.0, -0.2, -3.0], "rev-vdW-DF2": [-0.3, -3.7, -6.3], "optB88-vdW": [0.0, -2.2, -5.0], "spread": [0.3, 3.5, 3.3]}}, "reactions": [{"equation": "Hf(NMe₂)₄ → C₈H₂₃HfN₄* + H*, by C–H scission", "note": "By r²SCAN+rVV10 at 350 °C its H could return within a second, so its rate holds only if that H is carried off.", "vibrations": "estimated", "over_its_transition_state_from_the_bound_molecule": {"log10_prefactor_per_second_at_250_C": 11.3, "arrhenius_activation_energy_eV_at_250_C": {"r²SCAN+rVV10": 0.77, "rev-vdW-DF2": 0.81, "optB88-vdW": 0.92}, "log10_rate_constant_per_second": {"r²SCAN+rVV10": [2.1, 3.9, 5.1], "rev-vdW-DF2": [1.6, 3.4, 4.7], "optB88-vdW": [0.3, 2.4, 3.8], "spread": [1.8, 1.5, 1.3]}}, "log10_reverse_rate_constant_per_second": {"r²SCAN+rVV10": [-4.8, -1.3, 1.0], "rev-vdW-DF2": [-3.0, 0.1, 2.3], "optB88-vdW": [-2.2, 0.8, 2.8], "spread": [2.6, 2.1, 1.8]}, "log10_chance_that_a_colliding_molecule_reacts_before_it_leaves": {"r²SCAN+rVV10": [0.0, -0.3, -2.0], "rev-vdW-DF2": [-2.5, -4.4, -5.6], "optB88-vdW": [-1.8, -3.8, -5.2], "spread": [2.5, 4.1, 3.6]}, "log10_rate_per_site_per_second": {"r²SCAN+rVV10": [2.1, 3.5, 2.1], "rev-vdW-DF2": [1.3, -0.3, -1.6], "optB88-vdW": [0.3, 0.3, -1.1], "spread": [1.8, 3.8, 3.7]}}]}}, "run_times": ["annealing of the layer with the learned potential PET-MAD and D3(BJ), 2 runs (108 to 116 atoms): 231 to 476 s each on 16 vCPUs (Intel Xeon).", "search for the precursor's poses on the layer with the learned potential PET-MAD and D3(BJ), 2 runs (145 to 153 atoms): 671 to 832 s each on 16 vCPUs (AMD EPYC).", "search for the precursor's reaction in the layer with the learned potential PET-MAD and D3(BJ), 2 runs (145 to 153 atoms): 2,175 to 2,177 s each on 16 vCPUs (AMD EPYC, Intel Xeon).", "r²SCAN+rVV10 relaxation of a molecule in the DFT code, with the learned potential PET-MAD choosing the steps (37 atoms): 169 s on 16 vCPUs (AMD EPYC).", "r²SCAN+rVV10 single point of a molecule in the DFT code, with a search for lower electronic states (37 atoms): 47 s on 16 vCPUs (AMD EPYC).", "r²SCAN+rVV10 relaxation, with the learned potential PET-MAD choosing the steps, 9 runs (108 to 153 atoms): 57 to 1,427 s each on 16 vCPUs (AMD EPYC, Intel Xeon).", "anneals by molecular dynamics, and relaxations with a learned potential, and not DFT, 5 runs (145 to 153 atoms): 75 to 181 s each on one shared H100.", "r²SCAN+rVV10 single point, with a search for lower electronic states, 8 runs (108 to 153 atoms): 970 to 1,840 s each on 16 vCPUs (AMD EPYC, Intel Xeon).", "r²SCAN+rVV10 search for a saddle in the DFT code, with the learned potential PET-MAD choosing the steps, 4 runs (145 to 153 atoms): 240 to 1,160 s each on 16 vCPUs (AMD EPYC, Intel Xeon).", "rev-vdW-DF2 single point, with a search for lower electronic states, 8 runs (108 to 153 atoms): 384 to 1,286 s each on 16 vCPUs (AMD EPYC, Intel Xeon).", "optB88-vdW single point, with a search for lower electronic states, 8 runs (108 to 153 atoms): 404 to 886 s each on 16 vCPUs (AMD EPYC, Intel Xeon).", "rev-vdW-DF2 single point of a molecule in the DFT code, with a search for lower electronic states (37 atoms): 23 s on 16 vCPUs (AMD EPYC).", "optB88-vdW single point of a molecule in the DFT code, with a search for lower electronic states (37 atoms): 24 s on 16 vCPUs (AMD EPYC)."]}